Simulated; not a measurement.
{"formula": "Ti3Al", "space_group": "Pm-3n", "property": "Bader charges", "method": {"name": "r²SCAN, with Bader's analysis of the density", "program": "our DFT code", "known_error": "In our tests on over 100 crystals, our DFT code's and VASP's mean charges of an element differed by 0.01 e in the median, and by about 0.3 e at most, in perchlorates, where our DFT code's match a calculation with all the electrons."}, "notes": ["A Bader charge is not an oxidation state: in a salt it's usually smaller, and in an alloy it also counts how the atoms share the space.", "Our own script averages the atoms' charges, and gives any maximum of the density on a bond between two like atoms of a non-metal or metalloid to those atoms.", "Electrons between the atoms, as in an electride, count as an atom's unless the density has a maximum there.", "The remaining notes are on the crystal's structure and ground state.", "r²SCAN can give a metal moments that are too large, or that the real one lacks, and can choose the wrong order."], "caution": "The crystal's structure or ground state is in some doubt; see the notes after the results.", "values": {"mean_charges_e": {"Ti": 0.51, "Al": -1.53}, "mean_basin_volumes_Å3": {"Ti": 14.6, "Al": 23.4}}, "structure": {"cell": {"a": 5.123}, "sites": [["Ti", "6c", 0.25, 0, 0.5], ["Al", "2a", 0, 0, 0]], "relaxed_in": "r²SCAN", "starting_structure": "a calculated one from the Alexandria database"}, "ground_state": {"method": "r²SCAN", "program": "our DFT code", "energy_above_hull_meV_per_atom": 66, "magnetic_order": "ferromagnetic", "kind_of_order_is_decided_in_this_method": false}, "notes_on_the_results": {"notes": ["The remaining notes are on the crystal's structure and ground state.", "The crystal lies 66 meV per atom above another structure of this formula, one from the Materials Project in space group P6_3/mmc.", "The magnetic order is undecided, since the runs disagree on how the lowest states rank.", "In its magnetic order, a distortion shifts atoms by up to 0.01 Å, which is averaged out in the structure that is given."]}, "run_times": {"this_property": ["Our DFT code, r²SCAN single point with Bader charges (16 atoms, 432 k-points, spin-polarised): 47 s on 16 vCPUs (AMD EPYC)."]}}